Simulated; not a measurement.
{"formula": "C30H20Cd3N14S12", "space_group": "P-1", "property": "orbital make-up of the electronic states", "method": {"name": "r²SCAN+rVV10, with Löwdin's projections of the states", "program": "our DFT code", "known_error": "In our tests on 61 crystals, our DFT code and VASP agreed within 0.05 eV on a centre and 1 point on a share nine times in ten, but another choice of orbitals often changes a share by 10 to 60% of itself, and typically moves a centre by 0.1 eV, or by 0.3 for an early metal's d and 0.7 for a metal's p."}, "notes": ["Our DFT code projects the states on free atoms' orbitals, made orthogonal by Löwdin's method, and our own script averages over energy, so counts and shares are approximate.", "A shell's centre is the mean energy of the middle 80% of its filled states, over all its element's atoms, and its marks are the means around their 10% and 90% points. Its count includes its share of the bonds, so a formally empty shell has one too.", "In our tests against measurement (in arXiv:1505.05245 and arXiv:2007.11150), r²SCAN put the d states of Zn and Cd 1.6 to 3.2 eV too high.", "Energies are from the valence-band top, and states are counted down to −12 eV, or −17 for Cd 4d. A shell may have gaps between its marks, so its centre is a mean and needn't be a level. Weight in a distant band can pull a mark far out, and the centre too.", "The shares of the highest filled and the lowest empty state are means over any states that are degenerate with them. Those within 0.3 eV can differ, since a flatter band nearby can outweigh that state.", "The rest of the states lies in shells that aren't named, such as most elements' outer s, or in no orbital, as between the atoms. Most metals' empty p shells aren't projected on, so their neighbours' counts and shares take in part of that weight.", "The remaining notes are on the crystal's structure and ground state.", "The gap in r²SCAN+rVV10 is typically 20 to 30% too narrow, by our tests."], "caution": "Some of these results are doubtful; see the notes after them.", "structure": {"cell": {"a": 5.705, "b": 10.752, "c": 17.448, "alpha": 88.85, "beta": 86.14, "gamma": 89.02}, "sites": [["Cd", "1a", 0, 0, 0], ["Cd", "2i", 0.1105, 0.6493, 0.425], ["C", "2i", 0.0392, 0.1147, 0.3611], ["C", "2i", 0.038, 0.9784, 0.2297], ["C", "2i", 0.1286, 0.9737, 0.6477], ["C", "2i", 0.2075, 0.1369, 0.3007], ["C", "2i", 0.2096, 0.0661, 0.2346], ["C", "2i", 0.2352, 0.7266, 0.946], ["C", "2i", 0.2316, 0.3483, 0.1819], ["C", "2i", 0.2353, 0.4353, 0.123], ["C", "2i", 0.3728, 0.5118, 0.587], ["C", "2i", 0.3527, 0.7447, 0.2672], ["C", "2i", 0.404, 0.2023, 0.5362], ["C", "2i", 0.4135, 0.5621, 0.7773], ["C", "2i", 0.422, 0.4765, 0.8366], ["C", "2i", 0.4097, 0.3488, 0.2332], ["C", "2i", 0.4893, 0.8814, 0.0671], ["N", "2i", 0.1261, 0.0382, 0.7126], ["N", "2i", 0.2146, 0.2449, 0.5319], ["N", "2i", 0.2482, 0.6388, 0.9866], ["N", "2i", 0.3059, 0.9327, 0.0729], ["N", "2i", 0.4039, 0.5207, 0.1156], ["N", "2i", 0.4412, 0.5339, 0.4103], ["N", "2i", 0.4688, 0.2029, 0.7374], ["H", "2i", 0.0288, 0.9197, 0.1804], ["H", "2i", 0.0355, 0.1667, 0.4136], ["H", "2i", 0.0913, 0.2817, 0.1862], ["H", "2i", 0.1055, 0.4398, 0.0804], ["H", "2i", 0.2568, 0.1053, 0.7198], ["H", "2i", 0.2685, 0.993, 0.6043], ["H", "2i", 0.2712, 0.5591, 0.7393], ["H", "2i", 0.2945, 0.4037, 0.8472], ["H", "2i", 0.3395, 0.0781, 0.1869], ["H", "2i", 0.3925, 0.5821, 0.0691], ["S", "2i", 0.1104, 0.5759, 0.5861], ["S", "2i", 0.0989, 0.674, 0.274], ["S", "2i", 0.2131, 0.8483, 0.8889], ["S", "2i", 0.257, 0.1919, 0.9408], ["S", "2i", 0.3358, 0.8608, 0.4583], ["S", "2i", 0.4212, 0.2501, 0.3137]], "relaxed_in": "r²SCAN+rVV10", "starting_structure": "a measured one from the Crystallography Open Database"}, "values": {"filled_shells": {"Cd 4d": {"electrons_per_atom": 10.0, "centre_eV": -7.44, "lower_mark_eV": -8.1, "upper_mark_eV": -6.0}, "C 2p": {"electrons_per_atom": 2.4, "centre_eV": -5.1, "lower_mark_eV": -8.6, "upper_mark_eV": -2.5}, "N 2p": {"electrons_per_atom": 3.5, "centre_eV": -4.03, "lower_mark_eV": -8.1, "upper_mark_eV": -0.8}, "H 1s": {"electrons_per_atom": 0.6, "centre_eV": -6.86, "lower_mark_eV": -10.1, "upper_mark_eV": -4.5}, "S 3p": {"electrons_per_atom": 4.3, "centre_eV": -2.47, "lower_mark_eV": -6.4, "upper_mark_eV": -0.3}}, "shares_within_0.3_eV_of_the_valence_band_top_percent": {"S 3p": 71, "N 2p": 25, "C 2p": 1, "Cd 4d": 1, "the rest": 1}, "shares_within_0.3_eV_of_the_conduction_band_bottom_percent": {"C 2p": 69, "N 2p": 22, "S 3p": 1, "the rest": 7}, "shares_of_the_highest_filled_state_percent": {"S 3p": 67, "N 2p": 28, "Cd 4d": 2, "C 2p": 1, "the rest": 1}, "shares_of_the_lowest_empty_state_percent": {"C 2p": 70, "N 2p": 23, "S 3p": 1, "the rest": 7}}, "ground_state": {"method": "r²SCAN+rVV10", "program": "our DFT code", "energy_above_hull_meV_per_atom": 249, "magnetic_order": "none"}, "notes_on_the_results": {"notes": ["What a shell has below the lowest energy that is counted, as in the 2s bands of N, O and F, is left out, so its count can be short. That limit may run through a band here, so the marks and centres of H 1s may depend on it."]}, "run_times": {"this_property": ["Our DFT code, r²SCAN+rVV10 single point with density of states (79 atoms, 45 k-points, 240-point k-mesh for the density of states): 20 min on 16 vCPUs (AMD EPYC)."]}}